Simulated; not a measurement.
{"formula": "CsScMo2O8", "space_group": "P-3m1", "property": "point defect", "of": {"defect": "F on O's site", "site": ["O", "2d", "1/3", "2/3", 0.0646]}, "method": {"name": "r²SCAN supercell at one k-point, searched from several starting structures in PBEsol, corrected for its size, and set against HSE06's band edges", "program": "VASP 6.6.1, with our DFT code for the band edges and the permittivity, and pydefect 0.10.1 for the correction"}, "notes": ["Charges from +1 to −1 were calculated, in a supercell of 48 atoms whose images lie 10.0 Å apart. There, at one mean-value k-point, away from Γ, VASP relaxed twelve defect structures with PBEsol, and then, with r²SCAN, the best at each charge that the defect held. A relaxation stops, often at its first step in the second functional, once it is predicted to gain under 4 meV more in the first or 8 meV in the second, and that gain is counted. One that runs out of steps may have up to 50 meV left. The size correction (after Kumagai and Oba) uses a static permittivity of 5.5 to 8.4 by axis. Of two sites it is on the one that is lowest at a charge of +1, by 0.23 eV in PBEsol. Its other charges were started only there, and on another site its levels may differ.", "Each charge's spin was chosen at a k-point that splits degenerate levels, and in PBEsol unless another came close there, so a higher one may be the true one. Only the nearest neighbours are listed, so longer bonds may be left out. In such a compound of Mo, HSE06's gap may be too wide as well as too narrow, and the levels' depths err with it. The edges' error also passes into the formation energies of charged states, and of those with a shallow or localised carrier.", "The remaining notes are on the crystal's structure and ground state.", "In a wide-gap oxide of Ti, V, Nb, Ta, Mo or W, the gap in r²SCAN is typically 0 to 15% below the measured edge of absorption, by our tests."], "caution": "Some of these results are doubtful; see the notes after them.", "structure": {"cell": {"a": 5.837, "c": 8.083}, "sites": [["Cs", "1a", 0, 0, 0], ["Sc", "1b", 0, 0, 0.5], ["Mo", "2d", "1/3", "2/3", 0.2777], ["O", "2d", "1/3", "2/3", 0.0646], ["O", "6i", 0.1662, 0.8338, 0.3464]], "relaxed_in": "r²SCAN", "starting_structure": "a calculated one from the Materials Cloud three-dimensional crystals database, as copied in the data set Massive Atomic Diversity"}, "values": {"host_band_gap_eV": 5.21, "stable_charges": [1, 0], "further_charges_may_be_stable": true, "transition_levels": [{"charges": "+1/0", "above_valence_band_eV": 3.97, "below_conduction_band_eV": 1.23}], "formation_energy_with_fermi_level_at_valence_band_top_eV": {"+1": -2.4, "0": 1.57}, "formation_energy_with_fermi_level_in_mid_gap_eV": 0.2, "growth_for_these_energies": {"favours_the_defect": "most", "chemical_potentials_from_elements_at_0_K_eV": {"F": -3.45, "O": -2.22}, "in_equilibrium_with": ["solid MoO₂ from the Materials Project", "solid CsScF₄ (structure by analogy)"]}, "unpaired_electrons": {"+1": 0, "0": 1}, "capture_of_a_carrier": {"charge_before": 0, "captures": "hole", "zero_phonon_line_eV": 3.97, "relaxation_energy_eV": 1.3, "mean_phonon_energy_meV": 82, "huang_rhys_factor": 15.8, "classical_barrier_to_nonradiative_capture_eV": 1.37, "emission_peak_if_radiative_eV": 2.67, "emission_width_at_300_K_eV": 0.8}}, "ground_state": {"method": "r²SCAN", "program": "our DFT code", "energy_above_hull_meV_per_atom": 0, "magnetic_order": "none"}, "notes_on_the_results": {"notes": ["Aligned by the mean electrostatic potential, HSE06's valence-band top lies 0.69 eV below r²SCAN's, and its conduction-band bottom 0.39 eV above r²SCAN's, whose gap is 4.13 eV with the supercell's settings. Unless it is said below, a deep level stays put while those edges move, so its depth changes by that edge's shift.", "At a charge of +1, it has 1 Mo at 1.87 Å, where O had 1 Mo at 1.72 Å. At a charge of 0, with one unpaired electron and 79% of the atoms' spin on one Mo, it has 1 Mo at 1.93 Å, where O had 1 Mo at 1.72 Å, and lies 0.3 Å off the site. At a charge of −1, with two unpaired electrons and 72% of the atoms' spin on one Mo, it has 1 Mo at 1.96 Å, where O had 1 Mo at 1.72 Å.", "At a charge of 0 the defect can capture a hole from the valence-band top, which frees 3.97 eV. The atoms then move, by 3.4 amu^½ Å in mass-weighted distance, and give 1.30 eV to phonons, so the emission peaks at 2.67 eV. Of that relaxation, 0.36 eV is the correction for the cell's size, mostly for the ions' polarisation beyond it. The motion and its forces are only those within the cell. By the forces that set off that motion, the phonons' mean energy is 82 meV, and so the Huang–Rhys factor is 16. That makes the band 0.77 eV wide at half its height in the cold, and 0.80 eV at 300 K. The two states' parabolas cross 1.4 eV up, which is the classical barrier to capture without light. Any error in HSE06's gap passes into these energies. Stiff modes rule the phonons' mean energy, so the Huang–Rhys factor is a lower bound. The hole is taken from its band's edge, though by this method it first traps itself in this crystal, by 0.67 eV, which would lower the zero-phonon line by as much. In our tests in GaN, this method's emission peaks were 0.15 to 0.9 eV too low.", "At a charge of −1, but for the move of the conduction-band bottom to HSE06's, electrons are bound hardly more deeply than in the perfect crystal, if at all, and may lie on the host. So that charge isn't counted. Whether a charge more negative than 0 is stable isn't known, since that turns on an energy that this method can't give.", "These numbers aren't settled, and are only for information. With the Fermi level at the valence-band top, the formation energy came out at 6.48 eV at a charge of −1. Counted from the valence-band top, the runs put the level (0/−1) at 4.90 eV.", "F₂ and O₂ are taken as no richer than at 1000 K and 1 bar, and all else is at 0 K. With the Fermi level less than 2.40 eV above the valence-band top its energy is below zero, so it would form until it had pushed the Fermi level back."], "on_the_method": {"known_error": "Twenty donors' levels were 0.15 eV from measured ones on average, but the seven deeper than 0.1 eV were 0.4 off and the worst 1.4; formation energies were 0.5 eV off for Schottky and Frenkel pairs, nearly all in halides, and a like calculation of neutral oxygen vacancies was 0.8 eV off."}}, "run_times": {"this_property": ["Our DFT code, r²SCAN single point (12 atoms, 48 k-points): 6 s on 4 vCPUs (AMD EPYC).", "Our DFT code, HSE06 single point (12 atoms, 36 k-points): 18 s on 16 vCPUs (AMD EPYC).", "Our DFT code, r²SCAN single point with band energies (12 atoms, 100 k-points, bands at 4 k-points): 7 s on 4 vCPUs (AMD EPYC).", "Our DFT code, r²SCAN DFPT Γ-point phonons, permittivity and Born charges with their ground state (12 atoms, 48 k-points, further k-points of its own for the field's response): 25 s on 16 vCPUs (AMD EPYC).", "pydefect, finite-size charge corrections, 14 runs: 2 to 3 s each on 4 vCPUs (AMD EPYC), summing to 36 s.", "Its runs, timed or not, include those on the perfect crystal, and any on an element, but not those behind its hull of competing phases."]}}